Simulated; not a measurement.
{"formula": "LaAu3Al3", "space_group": "Pmmn", "property": "electric field gradients and quadrupole couplings", "method": {"name": "r²SCAN", "program": "dft", "known_error": "These runs use's own PAW data, which differ from the ground state's."}, "notes": ["The gradients are for atoms at rest. Vzz is the tensor's principal value of largest size. A coupling is the size of eQVzz/h, for the isotope's tabulated quadrupole moment Q (Stone, IAEA, INDC(NDS)-0833, 2021). A site's number counts its element's sites in the structure's order.", "Spin–orbit coupling is left out, which can move the gradients at and beside Au. In our tests it moved some heavy elements' by next to nothing, and Bi's in Bi₂Se₃ by over half."], "caution": "Some of these results are doubtful; see the notes after them.", "structure": {"origin_choice": 2, "cell": {"a": 4.389, "b": 7.15, "c": 8.68}, "sites": [["La", "2a", 0.25, 0.25, 0.239], ["Au", "2b", 0.25, 0.75, 0.4449], ["Au", "4e", 0.25, 0.0297, 0.8994], ["Al", "2b", 0.25, 0.75, 0.1314], ["Al", "4e", 0.25, 0.0555, 0.6069]], "relaxed_in": "r²SCAN", "starting_structure": "a guess, made by putting other elements into another crystal's structure, and relaxing or resizing it with learned potentials"}, "values": {"sites": {"La": {"Vzz_1e21_V_per_m2": -5.72, "asymmetry": 0.23, "isotope": "139La", "quadrupole_coupling_size_MHz": 28.5, "highest_NQR_line_MHz": 6.08}, "Au1": {"Vzz_1e21_V_per_m2": 10.3, "asymmetry": 0.64, "Vzz_axis": "along c (towards a neighbouring Al)", "isotope": "197Au", "quadrupole_coupling_size_MHz": 136, "highest_NQR_line_MHz": 72.7}, "Au2": {"Vzz_1e21_V_per_m2": 21.8, "asymmetry": 0.46, "Vzz_axis": "along b", "isotope": "197Au", "quadrupole_coupling_size_MHz": 288, "highest_NQR_line_MHz": 149}, "Al1": {"Vzz_1e21_V_per_m2": 0.67, "asymmetry": 0.19, "isotope": "27Al", "quadrupole_coupling_size_MHz": 2.36, "highest_NQR_line_MHz": 0.702}, "Al2": {"Vzz_1e21_V_per_m2": -1.02, "asymmetry": 0.19, "isotope": "27Al", "quadrupole_coupling_size_MHz": 3.63, "highest_NQR_line_MHz": 1.08}}}, "ground_state": {"method": "r²SCAN", "program": "dft", "energy_above_hull_meV_per_atom": 6, "magnetic_order": "none"}, "notes_on_the_results": {"notes": ["At Au1, a coarser mesh of k-points changes the gradient by 6%.", "By Löwdin's projections in the DFT code, Au1's d orbitals hold 9.51 electrons, and dxy + dx²−y² − (dxz + dyz)/2 − dz² is −0.04, with z along the axis of Vzz; Au2's d orbitals hold 9.59 electrons, and dxy + dx²−y² − (dxz + dyz)/2 − dz² is −0.03, with z along the axis of Vzz. These counts move charge from anions to cations, so they compare only between sites with like neighbours, and to about 0.03 electron. A positive imbalance makes Vzz more positive, but uneven p orbitals, which aren't counted, often outweigh it.", "The gradient at Au1 and Au2 is less sure than the known error says. Those of linear gold(I) were 11 to 38% too small, and those of square-planar gold(III) up to 1.9 mm/s off, most of all where the measured one is near zero.", "At La, Al1 and Al2, a coarser mesh of k-points may change the gradient by up to a quarter, or by 0.04 × 10²¹ V/m² where it is small."]}, "run_times": {"this_property": ["r²SCAN single point with electric field gradients (14 atoms, 720 k-points): 2.4 min on 4 vCPUs (Intel Xeon).", "r²SCAN single point with electric field gradients on a coarser k-mesh as a check (14 atoms, 320 k-points): 31 s on 4 vCPUs (Intel Xeon).", "r²SCAN single point (14 atoms, 320 k-points): 15 s on 16 vCPUs (AMD EPYC).", "Together these used 16 vCPU-minutes."]}}